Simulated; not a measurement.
{"formula": "K6Yb3P5S20", "space_group": "C2/c", "property": "a calculation that gave no result", "of": "relaxed structure and ground state", "method": {"name": "MS2", "program": "VASP 6.6.1", "in_general": "The crystal is relaxed with density functional theory in VASP, a plane-wave PAW code, using MS2, a meta-GGA functional, with spin. DFT starts from a learned potential's guess (PET-MAD or PET-OMat) where that lies near the starting structure, and from the starting structure too where the guess goes far. A few collinear magnetic orders are tried wherever a moment survives, and the relaxation keeps the starting symmetry unless such an order lowers it. All this is at 0 K, for perfectly ordered crystals, without zero-point energy, spin–orbit coupling, a Hubbard U or long-range dispersion forces. VASP gives the energies, forces and stresses, and our own optimiser moves the atoms and the cell, with the stress corrected for the finite cutoff. In our tests, runs on one structure settled in states up to 0.17 eV per atom apart, and volumes were up to 8% too small."}, "notes": ["Its times may leave out other runs that it had begun."], "structure": {"relaxed_in": null, "starting_structure": "a measured one from the Crystallography Open Database", "before_relaxation": {"space_group": "C2/c", "cell": {"a": 27.12, "b": 12.551, "c": 25.193, "beta": 118.94}, "sites": [["K", "8f", 0.0308, 0.1786, 0.0217], ["K", "8f", 0.0686, 0.2107, 0.2303], ["K", "8f", 0.0722, 0.2054, 0.732], ["K", "8f", 0.1682, 0.3326, 0.577], ["K", "8f", 0.1779, 0.4018, 0.3624], ["K", "8f", 0.2178, 0.2899, 0.0736], ["Yb", "8f", 0.0141, 0.4903, 0.8775], ["Yb", "8f", 0.125, 0.0062, 0.4374], ["Yb", "8f", 0.2327, 0.0302, 0.2434], ["P", "8f", 0.0674, 0.2624, 0.4078], ["P", "8f", 0.0831, 0.2621, 0.9056], ["P", "8f", 0.1267, 0.4623, 0.69], ["P", "8f", 0.1697, 0.0006, 0.5947], ["P", "8f", 0.1773, 0.0278, 0.3362], ["S", "8f", 0.021, 0.1267, 0.3848], ["S", "8f", 0.0341, 0.1338, 0.8969], ["S", "8f", 0.0454, 0.356, 0.4604], ["S", "8f", 0.0503, 0.3509, 0.332], ["S", "8f", 0.0505, 0.3483, 0.8263], ["S", "8f", 0.0679, 0.3733, 0.6204], ["S", "8f", 0.0821, 0.4445, 0.2177], ["S", "8f", 0.0863, 0.3658, 0.9706], ["S", "8f", 0.0935, 0.0479, 0.5278], ["S", "8f", 0.0951, 0.0302, 0.3158], ["S", "8f", 0.1503, 0.2248, 0.4515], ["S", "8f", 0.1599, 0.2024, 0.9277], ["S", "8f", 0.163, 0.1311, 0.1393], ["S", "8f", 0.1736, 0.4496, 0.1634], ["S", "8f", 0.1819, 0.3695, 0.7601], ["S", "8f", 0.1911, 0.1003, 0.7954], ["S", "8f", 0.1958, 0.1628, 0.3013], ["S", "8f", 0.2087, 0.1166, 0.6585], ["S", "8f", 0.2154, 0.0325, 0.0523], ["S", "8f", 0.2264, 0.0249, 0.4279]]}}, "notes_on_the_results": {"notes": ["It was stopped before it finished."]}, "run_times": {"this_calculation": ["The learned potential PET-MAD, first guess at the structure, which DFT may not use (136 atoms): 44 s on 4 vCPUs (AMD EPYC).", "VASP, MS2 single point, unfinished, 2 runs (136 atoms, 3 k-points, spin-polarised, light settings): 6.0 h each on 16 vCPUs (AMD EPYC).", "Together these used 192 vCPU-hours."]}}